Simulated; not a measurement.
{"formula": "HfTi4Te8", "space_group": "C2", "property": "Bader charges", "method": {"name": "r²SCAN+rVV10, with Bader's analysis of the density", "program": "our DFT code", "known_error": "In our tests on over 100 crystals, our DFT code's and VASP's mean charges of an element differed by 0.01 e in the median, and by about 0.3 e at most, in perchlorates, where our DFT code's match a calculation with all the electrons."}, "notes": ["Sites are numbered by element in the order of the structure's list, and are given only where an element's atoms differ by 0.05 e or more.", "A Bader charge is not an oxidation state: in a salt it's usually smaller, and in an alloy it also counts how the atoms share the space.", "Our own script averages the atoms' charges, and gives any maximum of the density on a bond between two like atoms of a non-metal or metalloid to those atoms.", "Electrons between the atoms, as in an electride, count as an atom's unless the density has a maximum there.", "The values leave out spin–orbit coupling.", "The remaining notes are on the crystal's structure and ground state.", "r²SCAN+rVV10 can give a metal moments that are too large, or that the real one lacks, and can choose the wrong order."], "caution": "The crystal's structure or ground state is in some doubt; see the notes after the results.", "values": {"mean_charges_e": {"Hf": 1.8, "Ti": 1.43, "Te": -0.94}, "charges_of_unlike_sites_e": {"Ti1": 1.37, "Ti2": 1.44, "Ti3": 1.45, "Te1": -0.94, "Te2": -0.99, "Te3": -0.96, "Te4": -0.86}, "mean_basin_volumes_Å3": {"Hf": 15.0, "Ti": 11.6, "Te": 36.3}}, "structure": {"cell": {"a": 13.511, "b": 7.827, "c": 8.058, "beta": 124.33}, "sites": [["Hf", "2a", 0, 0, 0], ["Ti", "2b", 0, 0.5135, 0.5], ["Ti", "2b", 0, 0.9552, 0.5], ["Ti", "4c", 0.2413, 0.7147, 0.5015], ["Te", "4c", 0.0035, 0.2316, 0.2695], ["Te", "4c", 0.0086, 0.7247, 0.7718], ["Te", "4c", 0.2465, 0.4642, 0.7499], ["Te", "4c", 0.2494, 0.9704, 0.7449]], "relaxed_in": "r²SCAN+rVV10", "starting_structure": "a calculated one from the Alexandria database"}, "ground_state": {"method": "r²SCAN+rVV10", "program": "our DFT code", "energy_above_hull_meV_per_atom": 77, "magnetic_order": "ferromagnetic", "kind_of_order_is_decided_in_this_method": false}, "notes_on_the_results": {"notes": ["The remaining notes are on the crystal's structure and ground state.", "The crystal's relaxation began in space group R-3m with 13 atoms in the primitive cell, and didn't keep that symmetry.", "The magnetic order is undecided, since the lowest states are too close to rank with confidence."]}, "run_times": {"this_property": ["Our DFT code, r²SCAN+rVV10 single point with Bader charges (26 atoms, 160 k-points, spin-polarised): 15 min on 16 vCPUs (Intel Xeon)."]}}